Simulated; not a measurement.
{"formula": "Cu2MgSnTe4", "space_group": "I-4", "property": "dielectric response", "method": {"name": "r²SCAN perturbation theory for the field, and r²SCAN+rVV10 finite displacements for the vibrations, at 0 K", "program": "dft", "known_error": "In our tests against measurements, in r²SCAN, electronic permittivities were typically 5% off (81 crystals)."}, "notes": ["The remaining notes are on the crystal's structure and ground state.", "The ground state's two gaps alone don't show whether spin–orbit coupling has inverted the bands.", "r²SCAN+rVV10 puts Cu's and Ag's filled d levels too high, so such a compound's gap is typically 0.6 to 1.1 eV too narrow, and can close.", "With spin–orbit coupling a gap in r²SCAN+rVV10 is usually too narrow, unless the bands are inverted, so it needn't be nearer the real one than the gap without."], "caution": "Some of these results are doubtful; see the notes after them.", "values": {"static_permittivity": null, "electronic_permittivity": null, "ionic_permittivity": null, "refractive_index": null, "principal_refractive_indices": null, "birefringence": null, "reflectance_below_the_gap": null, "electronic_polarisability_Å3_per_formula_unit": null, "static_permittivity_tensor": null, "electronic_permittivity_tensor": null, "born_charges_e": null, "infrared_active_frequencies_cm-1": null, "permittivity_that_each_adds": null, "other_optical_frequencies_cm-1": null, "highest_polar_longitudinal_frequency_cm-1": null}, "structure": {"cell": {"a": 6.178, "c": 12.358}, "sites": [["Cu", "2a", 0, 0, 0], ["Cu", "2c", 0, 0.5, 0.25], ["Mg", "2b", 0, 0, 0.5], ["Sn", "2d", 0, 0.5, 0.75], ["Te", "8g", 0.2196, 0.2509, 0.1233]], "relaxed_in": "r²SCAN+rVV10", "starting_structure": "a calculated one from the Open Quantum Materials Database"}, "ground_state": {"method": "r²SCAN+rVV10", "program": "dft", "energy_above_hull_meV_per_atom": 30, "magnetic_order": "none"}, "notes_on_the_results": {"notes": ["The numbers that follow are only as calculated, and are too unsure to count as results. In r²SCAN+rVV10 the least direct gap is only 0.28 eV, under our limit of 0.3 eV, below which the response to a field may not be converged.", "Electronic permittivity ε∞, with the ions held: 13.49 in the plane of a and b and 12.79 along c, with a mean of 13.25. Well below the gap and above the vibrations, the mean gives a refractive index of 3.641, and the birefringence is 0.096, with the lower index for a field along c. The least direct gap is only 0.28 eV in r²SCAN, whose gaps are usually too narrow, so the electronic permittivity and the figures that follow from it may be too large. In our tests r²SCAN's ε∞ was 7% above measurement in GaAs, but 29% in Cu₂O, whose band edge has d states.", "Born charges in e, as means over directions: Cu1 +0.82, Cu2 +0.89 (principal values +0.72, +0.72 and +1.22), Mg +1.88, Sn +2.68, Te −1.57 (principal values −2.15, −1.65 and −0.90).", "Static permittivity, with the ions free and the cell held: 15.0 in the plane of a and b and 14.9 along c, with a mean of 15.0. Of the 1.73 that the ions add to the mean permittivity, 0.43 comes from the vibration at 175 cm⁻¹ (kinetic energy 56% Sn and 43% Te), 0.35 from that at 262 cm⁻¹ (87% Mg and 13% Te) and 0.26 from that at 179 cm⁻¹ (48% Sn and 46% Te). The lowest vibration that adds 0.1 or more is at 165 cm⁻¹ (56% Cu and 44% Te), and adds 0.20. The polar vibrations' mean frequency, weighted by what each adds and taken over inverse squares, is 159 cm⁻¹. That leaves out those under 67 cm⁻¹, which together add only 0.03.", "Optical vibrations at Γ, without the longitudinal shift, in cm⁻¹: 50* (×2), 67* (×2), 67*, 73*, 125, 127, 140, 142* (×2), 154*, 165* (×2), 173*, 175* (×2), 179*, 250*, 262* (×2). Those marked * are infrared-active. The lowest optical vibration's kinetic energy is 61% Te and 26% Cu, and the highest one's 87% Mg and 13% Te. With the field that a long polar wave brings, the highest frequency in any direction is 268 cm⁻¹.", "Spin–orbit coupling more than halves the gap in r²SCAN+rVV10, so these values, which leave it out, may be far off."]}, "run_times": {"this_property": ["r²SCAN+rVV10 finite-difference Γ-point phonons with their ground state (8 atoms, 144 k-points): 1.8 min on 16 vCPUs (AMD EPYC).", "r²SCAN DFPT permittivity and Born charges with their ground state (8 atoms, 144 k-points, 10×10×10 k-mesh for the density and further k-points of its own for the field's response): 2.4 min on 16 vCPUs (AMD EPYC).", "Together these used 67 vCPU-minutes."]}}